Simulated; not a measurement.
{"material": "amorphous Ge₃₂Te₅₀S₁₈", "family": "infrared chalcogenide glasses", "design": {"base": "Te", "second": "S", "second_percent": 18, "third": "Ge", "third_percent": 32, "fourth": null, "fourth_percent": 0}, "nominal_atomic_percent": {"Ge": 32.0, "S": 18.0, "Te": 50.0}, "method": "One cell of this glass, which learned potentials quenched from the melt and DFT then relaxed. One cell's values scatter about the glass's. The melts were cooled under a load, which was chosen to bring six trial glasses near their measured densities. So fast a quench leaves more disorder than a real glass has, and the composition may really crystallise or unmix. The cells were relaxed in r²SCAN+rVV10 at one k-point, without spin, first by VASP and then more tightly by our DFT code, which moved this cell's atoms by up to 0.25 Å. The density, the neighbours, the spectrum and HSE06's levels are our DFT code's, of the cells as it left them. The moduli, the formation energy and any dielectric constant are VASP's, of the cells as VASP had left them. A cell counts as relaxed if no force is over 0.15 eV/Å. A learned potential proposes how the ions follow a strain or a field, and directions in which it slides are pinned. That can leave one cell's modulus a fifth too high. The moduli are Voigt's averages, an upper bound. Neighbours are counted within 0.4 Å of the sum of their covalent radii but not across four-membered rings, and their means are over the atoms. The mean bond length averages each kind of bond's median. The formation energy is from the elements' crystals and molecules, whose runs had their own cutoff and k-meshes, with no correction. The electrons' responses are plain r²SCAN's. The spectrum is our DFT code's, of independent electrons on a 2×2×2 mesh, with the empty bands raised by HSE06's shift. Tauc's line is fitted where α is 100,000 to 400,000 per cm. The index is at 1550 nm, from that spectrum alone. The index leaves out the defects' absorption, below the Tauc gap or under 0.25 eV in r²SCAN. A nearly gapless cell's index can be a fifth from the others'. In plain r²SCAN this cell's gap is 0.29 eV at Γ, but 0.08 eV on the spectrum's mesh, so a gap at Γ overstates its band gap.", "check_against_measurements": {"summary": "Against measurements on chalcogenide films and glasses, this method's mean error, and its root-mean-square error in a change, were: density 3% low and 4% (32 cases, and 1 with no value); Young's modulus 14% low and 20% (32 cases); index 7% high and 11% (18 cases); dielectric constant κ 4% high and 24% (8 cases, and 2 with no value); Tauc gap 22% low and 29% (27 cases). Over amorphous materials of all sorts, they were 1% high and 2% for 50 bond lengths, and 1% high and 13% for 53 coordination numbers. Between like materials the Tauc gap did no better than predicting no change. There were too few cases to judge dielectric constant κ. No formation energy or thermal conductivity was compared. The check didn't have our DFT code's relaxation, spectra and levels, so the errors with those are untested.", "properties": {"density": {"bar": "met", "least_change_taken_as_resolved": "10%"}, "Young's modulus": {"bar": "missed, with an error in a change of 20%, against a bar of 13% and 44% for predicting no change", "least_change_taken_as_resolved": "22%"}, "refractive index": {"bar": "missed, with an error in a change of 11%, against a bar of 3.5% and 22% for predicting no change", "least_change_taken_as_resolved": "13%"}, "mean bond length": {"bar": "missed, with an error in a change of 2.7% among films, against a bar of 2% and 22% for predicting no change", "least_change_taken_as_resolved": "4%"}, "mean coordination number": {"bar": "missed, with an error in a change of 13% (15% among films), against a bar of 10% and 69% for predicting no change", "least_change_taken_as_resolved": "17%"}}, "failed": {"Tauc gap, between like materials": "an error in a change of 29%, against a bar of 9% and 24% for predicting no change"}}, "atoms_in_the_cell": {"Ge": 32, "S": 18, "Te": 50}, "density_g_per_cm3": 4.863, "youngs_modulus_gpa": null, "mean_coordination": 2.66, "mean_bond_length_angstrom": 2.553, "formation_energy_ev_per_atom": -0.029, "refractive_index": 3.676, "tauc_gap_ev": 0.724, "bulk_modulus_gpa": null, "shear_modulus_gpa": null, "hse06_gap_between_levels_at_gamma_ev": 0.435, "failures": ["It gave no response to a field. As VASP had left it, its gap in r²SCAN is under 0.25 eV, which is too narrow for a finite field."], "structure_from_the_learned_potential": {"cubic_cell_side_angstrom": 14.672, "positions_angstrom": {"Ge": [[8.408, 8.03, 1.821], [8.412, 8.101, 8.343], [14.532, 7.876, 1.34], [3.593, 3.584, 0.404], [0.531, 12.145, 12.888], [14.178, 11.294, 0.269], [10.022, 4.683, 10.046], [1.594, 7.391, 5.242], [5.368, 12.722, 4.289], [1.758, 13.823, 7.659], [10.544, 12.622, 9.815], [12.969, 14.537, 14.215], [0.976, 3.81, 3.913], [1.532, 5.273, 0.117], [2.258, 6.536, 8.839], [6.473, 11.002, 1.296], [2.107, 11.178, 9.648], [5.058, 2.025, 3.3], [11.862, 3.329, 4.133], [13.778, 5.594, 7.436], [0.363, 3.491, 10.863], [10.228, 1.137, 8.137], [3.72, 4.629, 5.028], [3.581, 2.869, 11.494], [9.521, 13.027, 13.927], [13.599, 0.389, 3.628], [12.961, 13.59, 7.432], [7.023, 4.13, 0.75], [6.861, 10.071, 13.702], [7.064, 7.085, 11.491], [5.476, 10.385, 7.527], [11.542, 2.674, 1.558]], "S": [[7.014, 8.909, 6.762], [14.486, 0.309, 8.206], [10.196, 0.151, 10.159], [11.041, 14.417, 6.626], [5.731, 3.818, 4.477], [0.037, 5.62, 5.251], [3.144, 2.159, 2.15], [2.622, 5.566, 3.336], [2.411, 2.985, 5.684], [12.56, 12.747, 0.86], [7.972, 8.837, 10.424], [12.551, 12.05, 8.997], [8.671, 5.912, 12.519], [5.068, 5.104, 1.165], [1.589, 1.977, 11.915], [13.961, 13.944, 12.301], [13.427, 2.102, 5.191], [1.119, 11.598, 7.716]], "Te": [[1.487, 13.87, 4.944], [6.062, 8.818, 2.634], [1.258, 3.841, 8.435], [1.299, 11.084, 2.115], [0.223, 8.063, 7.76], [4.461, 0.32, 5.245], [13.88, 5.383, 1.48], [4.921, 1.802, 13.467], [10.9, 8.557, 7.849], [9.249, 9.167, 14.236], [7.31, 3.828, 12.834], [3.997, 9.341, 9.424], [8.872, 5.449, 2.009], [4.666, 12.779, 1.779], [7.801, 1.641, 7.346], [8.737, 12.139, 2.014], [11.627, 6.861, 10.076], [9.749, 8.9, 3.907], [14.075, 1.852, 0.863], [4.261, 2.261, 9.036], [5.834, 5.569, 9.782], [14.223, 9.329, 3.5], [9.034, 11.489, 8.01], [3.032, 12.701, 13.112], [10.834, 0.344, 2.893], [7.917, 12.636, 4.674], [7.185, 13.891, 12.955], [11.633, 3.341, 8.166], [10.606, 0.761, 13.671], [5.4, 7.99, 13.274], [11.852, 7.21, 3.757], [12.976, 9.08, 14.31], [0.493, 5.738, 12.276], [8.139, 5.491, 8.114], [3.511, 5.446, 11.937], [13.612, 12.552, 5.129], [3.031, 13.504, 10.403], [7.001, 1.616, 1.616], [0.37, 10.138, 11.268], [3.979, 6.602, 6.663], [11.165, 5.299, 5.835], [12.685, 2.562, 11.522], [2.286, 7.8, 0.438], [6.543, 12.684, 8.235], [10.702, 11.444, 12.114], [6.601, 11.596, 11.633], [12.194, 5.036, 12.608], [9.519, 2.167, 4.48], [6.762, 1.314, 9.933], [3.987, 10.823, 5.435]]}}, "structure_relaxed_by_dft": {"cubic_cell_side_angstrom": 14.688, "positions_angstrom": {"Ge": [[8.357, 7.897, 1.925], [8.552, 8.175, 8.33], [14.495, 7.805, 1.308], [3.613, 3.615, 0.41], [0.394, 12.208, 12.909], [14.079, 11.253, 0.227], [10.111, 4.665, 10.043], [1.563, 7.388, 5.126], [5.475, 12.796, 4.299], [1.816, 13.859, 7.681], [10.51, 12.755, 9.877], [12.865, 14.494, 14.307], [0.97, 3.749, 3.85], [1.677, 5.391, 0.017], [2.222, 6.525, 8.757], [6.407, 10.851, 1.423], [2.193, 11.217, 9.73], [5.065, 2.048, 3.265], [11.926, 3.323, 4.198], [13.809, 5.562, 7.369], [0.316, 3.592, 10.872], [10.266, 1.144, 8.095], [3.704, 4.607, 5.0], [3.554, 2.921, 11.47], [9.33, 13.135, 13.81], [13.608, 0.293, 3.71], [13.014, 13.568, 7.519], [7.046, 4.092, 0.701], [6.821, 10.06, 13.832], [7.199, 7.133, 11.492], [5.512, 10.397, 7.608], [11.596, 2.624, 1.631]], "S": [[7.043, 8.949, 6.819], [14.527, 0.3, 8.224], [10.271, 0.286, 10.176], [11.157, 14.433, 6.627], [5.732, 3.846, 4.432], [0.062, 5.568, 5.188], [3.134, 2.17, 2.12], [2.629, 5.476, 3.268], [2.402, 2.96, 5.666], [12.488, 12.693, 0.933], [8.184, 8.849, 10.438], [12.53, 12.113, 9.152], [8.745, 5.951, 12.606], [5.12, 5.106, 1.16], [1.546, 2.121, 12.008], [13.768, 13.954, 12.333], [13.505, 2.092, 5.223], [1.202, 11.612, 7.804]], "Te": [[1.439, 13.754, 4.926], [6.028, 8.72, 2.84], [1.317, 3.785, 8.453], [1.252, 10.929, 1.999], [0.198, 8.043, 7.608], [4.45, 0.345, 5.191], [14.087, 5.23, 1.37], [4.887, 1.862, 13.466], [11.002, 8.542, 7.688], [9.225, 9.196, 14.417], [7.358, 3.869, 12.805], [3.997, 9.292, 9.436], [8.955, 5.343, 1.932], [4.696, 12.722, 1.82], [7.862, 1.471, 7.151], [8.818, 11.874, 1.954], [11.728, 6.878, 10.07], [9.612, 8.692, 4.073], [14.118, 1.659, 0.995], [4.23, 2.282, 9.025], [5.962, 5.648, 9.762], [14.064, 9.222, 3.478], [9.001, 11.683, 8.036], [2.821, 12.961, 13.27], [10.725, 0.361, 2.968], [8.065, 12.831, 4.489], [7.207, 14.017, 12.534], [11.683, 3.325, 8.156], [10.511, 0.811, 13.8], [5.388, 8.018, 13.157], [11.815, 7.142, 3.638], [12.933, 9.002, 14.254], [0.562, 5.898, 12.224], [8.25, 5.554, 8.127], [3.489, 5.516, 11.783], [13.646, 12.386, 5.272], [3.021, 13.579, 10.54], [6.994, 1.583, 1.58], [0.461, 10.146, 11.342], [4.009, 6.55, 6.654], [11.279, 5.353, 5.868], [12.634, 2.804, 11.747], [2.289, 7.948, 0.556], [6.468, 12.718, 8.378], [10.556, 11.485, 12.15], [6.296, 11.525, 11.789], [12.323, 5.38, 12.676], [9.489, 2.266, 4.549], [6.8, 1.39, 9.837], [4.11, 10.884, 5.452]]}}, "structure_as_vasp_had_left_it": {"cubic_cell_side_angstrom": 14.7, "positions_angstrom": {"Ge": [[8.328, 7.894, 1.938], [8.549, 8.175, 8.341], [14.472, 7.838, 1.313], [3.58, 3.63, 0.42], [0.459, 12.208, 12.914], [14.141, 11.264, 0.221], [10.083, 4.684, 10.083], [1.526, 7.417, 5.128], [5.494, 12.811, 4.293], [1.824, 13.852, 7.687], [10.515, 12.764, 9.889], [12.939, 14.519, 14.314], [0.939, 3.768, 3.844], [1.671, 5.437, 0.044], [2.247, 6.54, 8.744], [6.406, 10.873, 1.393], [2.2, 11.212, 9.715], [5.055, 2.047, 3.263], [11.926, 3.337, 4.194], [13.822, 5.567, 7.395], [0.329, 3.564, 10.855], [10.256, 1.154, 8.114], [3.69, 4.625, 4.981], [3.561, 2.936, 11.456], [9.395, 13.133, 13.871], [13.629, 0.31, 3.698], [13.029, 13.593, 7.531], [7.032, 4.094, 0.705], [6.796, 10.047, 13.814], [7.179, 7.124, 11.504], [5.525, 10.416, 7.618], [11.607, 2.636, 1.61]], "S": [[7.06, 8.969, 6.818], [14.557, 0.307, 8.235], [10.23, 0.282, 10.198], [11.167, 14.46, 6.646], [5.721, 3.848, 4.429], [0.03, 5.586, 5.191], [3.12, 2.158, 2.118], [2.602, 5.492, 3.248], [2.379, 2.977, 5.653], [12.575, 12.726, 0.948], [8.15, 8.855, 10.447], [12.551, 12.146, 9.179], [8.752, 5.951, 12.593], [5.103, 5.104, 1.177], [1.566, 2.088, 11.982], [13.852, 13.968, 12.343], [13.512, 2.1, 5.221], [1.19, 11.609, 7.792]], "Te": [[1.457, 13.776, 4.924], [6.01, 8.761, 2.85], [1.334, 3.787, 8.439], [1.297, 10.913, 2.0], [0.193, 8.062, 7.624], [4.458, 0.342, 5.199], [14.07, 5.266, 1.372], [4.874, 1.897, 13.475], [11.016, 8.547, 7.746], [9.207, 9.197, 14.448], [7.33, 3.878, 12.817], [4.003, 9.282, 9.428], [8.922, 5.34, 1.974], [4.718, 12.765, 1.811], [7.856, 1.511, 7.172], [8.866, 11.82, 1.934], [11.731, 6.871, 10.109], [9.593, 8.693, 4.083], [14.152, 1.704, 0.983], [4.27, 2.279, 9.02], [5.942, 5.641, 9.768], [14.03, 9.233, 3.496], [9.007, 11.703, 8.036], [2.906, 12.931, 13.234], [10.759, 0.362, 2.95], [8.084, 12.898, 4.448], [7.156, 13.968, 12.784], [11.682, 3.342, 8.181], [10.568, 0.794, 13.806], [5.385, 7.963, 13.207], [11.822, 7.168, 3.667], [12.944, 9.042, 14.245], [0.512, 5.851, 12.254], [8.237, 5.552, 8.132], [3.449, 5.535, 11.77], [13.65, 12.428, 5.268], [3.051, 13.579, 10.492], [6.99, 1.584, 1.581], [0.473, 10.146, 11.34], [4.017, 6.58, 6.616], [11.265, 5.33, 5.911], [12.663, 2.701, 11.665], [2.26, 8.031, 0.584], [6.474, 12.743, 8.441], [10.586, 11.494, 12.177], [6.473, 11.533, 11.726], [12.286, 5.245, 12.672], [9.502, 2.252, 4.544], [6.812, 1.336, 9.854], [4.122, 10.902, 5.452]]}}, "notes_on_the_results": {"why_null": "Values of youngs_modulus_gpa, bulk_modulus_gpa and shear_modulus_gpa that aren't known to be sound are left out."}, "run_times": ["melt and quench on a learned NEP in LAMMPS, and an anneal on PET-MAD-S 1.6, 6 runs (100 atoms): 973 to 1,329 s each on 4 vCPUs (AMD EPYC).", "r²SCAN+rVV10 relaxation in our DFT code, 6 runs (100 atoms): 90 to 157 s each on 8 vCPUs (AMD EPYC).", "r²SCAN optical spectrum and HSE06 levels in our DFT code, 6 runs (100 atoms): 110 to 304 s each on 16 vCPUs (AMD EPYC, Intel Xeon)."]}